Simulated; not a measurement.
{"formula": "Cs2LiAsS4", "space_group": "Cmc2_1", "property": "effective masses", "method": {"name": "r²SCAN+rVV10 without spin–orbit coupling or phonons, as the bare bands' conductivity masses, averaged over each edge's carriers at 300 K", "program": "The DFT code and BoltzTraP2 26.3.1", "known_error": "In our tests against HSE06 with spin–orbit coupling, r²SCAN's mean masses were 8% off for the electrons of 12 semiconductors and 13% off for the holes of nine, which were mostly too light."}, "notes": ["A carrier's mass is the harmonic mean over directions.", "The distance to the next band is the least at one k-point, among the states within 0.1 eV of the edge.", "Coordinates of k are in the reciprocal axes of the conventional cell.", "The remaining notes are on the crystal's structure and ground state.", "The gap in r²SCAN+rVV10 is typically 20 to 30% too narrow, by our tests."], "caution": "The crystal's structure or ground state is in some doubt; see the notes after the results.", "values": {"electron_mass_mₑ": 1.0, "electron_masses_by_direction_mₑ": {"along a": 0.37, "along c": 5.3, "along b": 17}, "electron_density_of_states_mass_mₑ": 2.9, "effective_density_of_conduction_states_at_300_K_per_cm3": 1.2e+20, "conduction_bottom_at": "Γ", "distance_to_the_next_conduction_band_eV": 0.0, "hole_mass_mₑ": 1.4, "hole_masses_by_direction_mₑ": {"along a": 0.54, "along c": 3.8, "along b": 21}, "hole_density_of_states_mass_mₑ": 2.7, "effective_density_of_valence_states_at_300_K_per_cm3": 1.1e+20, "valence_top_at": "zone-boundary point k = (0, 1, 0)", "distance_to_the_next_valence_band_eV": 0.0}, "structure": {"cell": {"a": 7.073, "b": 13.682, "c": 9.748}, "sites": [["Cs", "4a", 0, 0.0645, 0], ["Cs", "4a", 0, 0.3808, 0.1349], ["Li", "4a", 0, 0.216, 0.4291], ["As", "4a", 0, 0.3214, 0.6997], ["S", "4a", 0, 0.1639, 0.672], ["S", "4a", 0, 0.384, 0.4942], ["S", "8b", 0.2504, 0.1268, 0.3053]], "relaxed_in": "r²SCAN+rVV10", "starting_structure": "a calculated one from the Open Quantum Materials Database"}, "ground_state": {"method": "r²SCAN+rVV10", "program": "dft", "energy_above_hull_meV_per_atom": 20, "magnetic_order": "none"}, "notes_on_the_results": {"notes": ["The remaining notes are on the crystal's structure and ground state.", "The crystal lies 20 meV per atom above another structure of this formula, one from our own calculations in space group Fddd."]}, "run_times": {"this_property": ["r²SCAN+rVV10 single point with band energies, 6 runs (16 atoms, 24 k-points): from 12 s (bands at 28 k-points) to 1.7 min (bands at 248 k-points) on 16 vCPUs (Intel Xeon), summing to 4.4 min.", "BoltzTraP2, band interpolation and Boltzmann transport (16 atoms, 6 bands, 620 irreducible k-points): 13 s on 4 vCPUs (AMD EPYC).", "Together these used 72 vCPU-minutes."]}}